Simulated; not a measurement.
{"formula": "ScZr2Cu", "space_group": "P4mm", "property": "magnetic moments under pressure", "method": {"name": "r²SCAN, from cells of slightly less and more volume with the shape and atoms relaxed, at 0 K", "program": "dft", "known_error": "In our tests of r²SCAN on three strongly magnetic metals, the net moment's fall with pressure was within 12% of the measured one in two of them, but three times too small in YFe₂, and in 29 crystals whose d ln m/d ln V was 1 or more, another meta-GGA found no magnetic order in half, and typically differed by a factor of two in the rest."}, "caution": "The crystal's structure or ground state is in some doubt; see the notes after the results.", "values": {"log_moment_slope_with_log_volume": 0.64, "hydrostatic_bulk_modulus_GPa": 89.0}, "structure": {"cell": {"a": 3.198, "c": 7.978}, "sites": [["Sc", "1a", 0, 0, 0], ["Zr", "1a", 0, 0, 0.4267], ["Zr", "1b", 0.5, 0.5, 0.7028], ["Cu", "1b", 0.5, 0.5, 0.2084]], "relaxed_in": "r²SCAN", "starting_structure": "a calculated one from the Alexandria database"}, "ground_state": {"method": "r²SCAN", "program": "dft", "energy_above_hull_meV_per_atom": 49, "magnetic_order": "ferromagnetic", "kind_of_order_is_decided_in_this_method": false}, "notes_on_the_results": {"notes": ["With 2% less and more volume (steps of 0.02 in ln V), and the shape and atoms relaxed, in the same magnetic order, the pressure changes by +1.85 and −1.71 GPa, which is a bulk modulus of 89.0 GPa. Each 1% of volume changes a by 0.33% and c by 0.35%.", "The integral of the spin density's size, which is 0.18 μB per atom, changes by −1.52% when squeezed and by +1.05% when stretched, so d ln m/d ln V is 0.64. The net moment changes by −0.012 and +0.009 μB per formula unit.", "The remaining notes are on the crystal's structure and ground state.", "The magnetic order is undecided, since the lowest states are too close to rank with confidence. DFT often gives a metal weak moments that the real one lacks, so this one's may not be real."]}, "run_times": {"this_property": ["r²SCAN relaxation in a fixed cell, 5 runs (4 atoms, 2,560 k-points, spin-polarised): from 27 s (1 step) to 89 s (4 steps) on 16 vCPUs (Intel Xeon), summing to 4.5 min."]}}